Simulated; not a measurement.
{"material": "amorphous SiO₂/largely crystalline HfO₂ with an oxide layer of 50% Hg and 50% Lu", "family": "dipole layers between amorphous silica and largely crystalline hafnia", "design": {"dopant": "Lu", "codopant": "Hg", "share": 50}, "added_cations_1e14_per_cm2": {"Hg": 3.63, "Lu": 3.63}, "method": "Learned potentials made this structure. NEP89 quenched the two films, and PET-MAD relaxed them, and then, with every mass set to 25 u, melted the middle of the stack at 5000 K, held it at 3200 K for 4.5 ps, cooled it to 1400 K in 9 ps and then to 100 K, and relaxed it. r²SCAN at 500 eV (PAW, Γ point, dipole correction) then relaxed it for up to 12 steps, towards 0.12 eV/Å. Atoms tagged 0 stayed where the potentials put them, and those tagged 2 moved as one body. The undoped stacks' and crystalline oxides' values were calculated beforehand in the DFT code, with the same PAW files. A threshold shift is the vacuum step of a blank, which is the same stack with a layer of HfO₂, less this stack's.", "check_against_measurements": "This method missed its check: for six elements, differences between mean shifts were 0.32 V off, where 0.25 was allowed and predicting no change gives 0.44. That supports a large change's direction, and not its size. The other quantities are unchecked. No measured shift was compared for Hg. No measured shift was compared for Lu.", "limits": "There is no silicon channel, gate metal or fixed charge, and the layer was put at the interface by hand. The potentials have no explicit long-range electrostatics. PET-MAD's energies favour large dipoles more than r²SCAN's do, so it probably exaggerates differences between layers. The slab's free faces can set its gap. The melt's height is fixed by an assumed volume for each oxide, which the added thickness mostly repeats.", "note": "This is one small glass. Its step scatters from glass to glass by 0.6 to 1.2 V, depending on the layer, so only the mean of many is a prediction. A state's shares are as the DFT code divides it among the atoms, and another division would give other shares.", "zero_of_the_shifts": "The blank only adds HfO₂ to HfO₂, which should shift nothing, yet its vacuum step lies 0.26 ± 0.05 V from that of the stack with no layer, for an unknown cause. So the zero of these shifts is unsure by about that much, and those from the blank were mostly more negative than the measured ones.", "r2SCAN": {"vacuum_step_hafnia_less_silica_eV": -0.078, "slab_gap_eV": 1.482, "highest_filled_state_shares": {"O": 0.93, "Si": 0.0, "Hf": 0.04, "Hg": 0.01, "Lu": 0.01}, "lowest_empty_state_shares": {"O": 0.46, "Si": 0.04, "Hf": 0.0, "Hg": 0.49, "Lu": 0.0}, "threshold_shift_V": -1.763, "largest_force_left_eV_per_angstrom": 7.167, "dopants": {"Hg": {"effective_coordination_number": 3.41, "oxygen_bond_angstrom": 2.222, "share_of_its_oxygens_on_Si": 0.67, "share_of_its_oxygens_on_Hf": 0.4}, "Lu": {"effective_coordination_number": 4.69, "oxygen_bond_angstrom": 2.172, "share_of_its_oxygens_on_Si": 0.58, "share_of_its_oxygens_on_Hf": 0.53}}, "Si_O_Si_bridges": 41, "oxygens_on_one_Si": 15, "O_O_bonds": 0}, "structure_from_the_learned_potentials": {"cell_angstrom": [10.5, 10.5, 29.0], "elements": "O Si O Si O O Si Si O Si O Si O O O O Si O O O O Si Si O O O Si O O O O O Si O O O O Si O O O O Si O O Si Si Si O O O Si O O Si O O O O O O Si Si O O O O O Si Si Si Si O Hf O O Hf O O O Hf Hf O O O Hf O Hf O Hf O O Hf O O O O Hf O O O O O Hf Hf O O Hf Hf O O Hf Hf O Hf O O Hf O O O O O O O O Hf O Hf O Hf O O O O O O Hf O O O Hf Hf Hf O Hg Hg Lu O Hg O Lu O O O O Lu O Hg O Lu O", "tags": "001110000111110001010111100110010101011101101011111100110110000000000011112222222112121111212222121111112121222222222121111222211122121211112111111111111111111111", "positions_angstrom": [[10.264, 2.8, 5.322], [2.263, 7.018, 6.867], [2.62, 10.157, 11.782], [6.814, 0.192, 11.836], [5.204, 0.041, 11.792], [3.798, 2.827, 8.112], [10.419, 5.594, 7.362], [8.931, 3.667, 5.831], [3.517, 6.931, 5.864], [4.959, 5.106, 10.756], [6.292, 1.854, 9.227], [4.7, 2.3, 9.378], [6.814, 6.738, 13.38], [7.14, 9.965, 10.383], [2.628, 7.058, 8.447], [5.298, 7.05, 7.688], [6.586, 6.3, 8.28], [6.201, 0.47, 15.65], [7.691, 7.498, 8.345], [8.945, 6.66, 10.654], [1.378, 5.684, 6.684], [6.794, 1.236, 14.347], [3.931, 10.258, 10.846], [9.042, 2.802, 9.856], [10.272, 0.695, 10.49], [4.754, 1.205, 6.17], [3.985, 2.627, 6.507], [8.621, 0.351, 8.447], [7.16, 10.298, 13.4], [5.816, 10.239, 8.141], [1.142, 0.468, 5.952], [4.025, 8.84, 10.011], [9.658, 3.0, 8.392], [0.848, 8.767, 13.204], [2.437, 2.69, 5.959], [4.669, 3.569, 10.377], [10.167, 6.987, 8.139], [8.089, 6.507, 14.42], [5.098, 5.06, 12.387], [0.424, 1.827, 15.787], [7.506, 3.908, 5.045], [1.808, 7.807, 10.886], [7.037, 0.367, 9.009], [3.308, 9.922, 7.262], [10.046, 2.656, 12.353], [5.055, 7.336, 6.1], [10.081, 10.29, 9.155], [9.08, 7.453, 9.234], [6.267, 5.643, 9.822], [7.826, 1.47, 11.638], [9.607, 8.87, 9.738], [2.133, 8.677, 12.272], [1.452, 8.335, 6.359], [1.031, 9.946, 8.359], [3.078, 7.507, 9.913], [3.816, 1.055, 9.896], [5.306, 8.948, 5.877], [3.812, 6.175, 10.463], [7.59, 6.228, 15.908], [5.923, 6.235, 5.235], [10.247, 4.506, 8.544], [1.723, 9.815, 6.937], [6.281, 4.722, 5.806], [6.855, 5.044, 7.295], [4.933, 3.802, 5.878], [8.547, 2.899, 7.214], [9.44, 5.187, 6.141], [0.447, 2.175, 7.807], [0.943, 2.064, 6.238], [4.836, 10.209, 6.835], [1.723, 2.694, 15.971], [9.345, 1.878, 11.173], [5.717, 2.029, 13.465], [2.357, 9.871, 19.453], [0.634, 6.411, 23.892], [0.629, 8.853, 23.953], [9.383, 2.465, 23.531], [2.379, 6.46, 21.933], [4.129, 6.41, 23.89], [2.38, 1.213, 21.949], [2.38, 7.706, 23.522], [2.084, 2.927, 19.323], [3.44, 7.927, 12.893], [9.38, 9.185, 22.14], [7.248, 7.749, 19.884], [5.882, 2.465, 23.531], [1.305, 8.055, 19.707], [5.938, 9.402, 19.507], [5.163, 8.044, 15.215], [2.396, 6.402, 19.785], [5.877, 6.464, 21.932], [5.824, 6.234, 17.741], [0.633, 5.048, 22.415], [2.38, 3.931, 22.134], [7.631, 8.853, 23.955], [0.631, 3.61, 23.95], [7.716, 10.267, 20.349], [9.38, 7.709, 23.524], [9.422, 9.384, 18.461], [3.889, 2.701, 20.024], [9.565, 6.323, 18.944], [0.886, 7.03, 15.78], [8.008, 2.491, 19.873], [9.233, 7.904, 19.91], [4.131, 10.3, 22.431], [0.518, 10.445, 20.379], [9.383, 6.461, 21.936], [9.248, 4.27, 19.379], [7.632, 10.301, 22.434], [5.882, 3.936, 22.136], [7.632, 1.168, 23.908], [2.381, 2.463, 23.531], [0.631, 10.3, 22.432], [9.384, 3.931, 22.132], [7.634, 5.047, 22.413], [0.634, 1.166, 23.908], [4.129, 8.851, 23.952], [9.337, 0.947, 19.806], [4.132, 1.165, 23.907], [4.538, 7.743, 19.487], [4.07, 5.326, 20.346], [1.034, 4.906, 20.093], [8.921, 5.21, 13.785], [5.882, 9.189, 22.144], [7.634, 3.61, 23.946], [5.881, 1.217, 21.949], [5.88, 7.707, 23.522], [5.989, 4.012, 18.778], [4.788, 6.819, 13.722], [1.94, 3.652, 17.356], [4.13, 5.047, 22.414], [2.38, 9.186, 22.14], [7.651, 5.121, 20.376], [9.382, 1.212, 21.95], [2.794, 6.239, 17.81], [7.629, 6.413, 23.886], [8.117, 2.029, 14.698], [5.877, 6.048, 19.721], [6.141, 8.987, 17.587], [0.026, 2.593, 19.528], [4.13, 3.608, 23.947], [6.841, 4.664, 16.993], [2.042, 5.553, 16.093], [5.853, 2.396, 19.922], [3.208, 2.179, 15.522], [10.444, 8.334, 16.981], [4.293, 0.749, 16.982], [4.464, 3.438, 14.226], [3.045, 9.368, 17.644], [7.884, 5.051, 11.82], [2.122, 1.153, 18.558], [4.38, 7.743, 17.246], [4.136, 10.163, 20.343], [5.82, 3.814, 15.625], [5.813, 0.876, 18.717], [8.68, 4.042, 17.55], [9.811, 3.08, 14.376], [1.376, 3.998, 14.944], [9.784, 7.832, 12.278], [8.729, 8.0, 14.52], [6.967, 8.992, 15.608], [3.672, 5.637, 14.909]]}, "structure_after_r2SCAN": {"cell_angstrom": [10.5, 10.5, 29.0], "elements": "O Si O Si O O Si Si O Si O Si O O O O Si O O O O Si Si O O O Si O O O O O Si O O O O Si O O O O Si O O Si Si Si O O O Si O O Si O O O O O O Si Si O O O O O Si Si Si Si O Hf O O Hf O O O Hf Hf O O O Hf O Hf O Hf O O Hf O O O O Hf O O O O O Hf Hf O O Hf Hf O O Hf Hf O Hf O O Hf O O O O O O O O Hf O Hf O Hf O O O O O O Hf O O O Hf Hf Hf O Hg Hg Lu O Hg O Lu O O O O Lu O Hg O Lu O", "tags": "001110000111110001010111100110010101011101101011111100110110000000000011112222222112121111212222121111112121222222222121111222211122121211112111111111111111111111", "positions_angstrom": [[10.264, 2.8, 5.322], [2.263, 7.018, 6.867], [2.729, 10.05, 11.786], [6.822, 0.432, 11.952], [5.282, -0.206, 11.907], [3.798, 2.827, 8.112], [10.419, 5.594, 7.362], [8.931, 3.667, 5.831], [3.517, 6.931, 5.864], [5.091, 5.028, 10.714], [6.332, 1.936, 9.068], [4.738, 2.282, 9.341], [7.151, 6.327, 13.122], [7.166, 10.23, 10.435], [2.628, 7.058, 8.447], [5.298, 7.05, 7.688], [6.586, 6.3, 8.28], [6.663, 0.384, 15.6], [7.691, 7.498, 8.345], [8.939, 6.692, 10.586], [1.378, 5.684, 6.684], [7.169, 1.159, 14.303], [4.065, 10.146, 10.876], [9.144, 2.868, 9.919], [10.314, 0.723, 10.474], [4.754, 1.205, 6.17], [3.985, 2.627, 6.507], [8.643, 0.419, 8.416], [7.58, 10.289, 13.3], [5.816, 10.239, 8.141], [1.142, 0.468, 5.952], [4.117, 8.771, 9.97], [9.658, 3.0, 8.392], [1.05, 8.574, 13.244], [2.437, 2.69, 5.959], [4.725, 3.506, 10.366], [10.167, 6.987, 8.139], [8.482, 6.099, 14.076], [5.241, 4.914, 12.325], [0.742, 1.777, 15.387], [7.506, 3.908, 5.045], [1.941, 7.703, 10.904], [7.047, 0.438, 8.986], [3.308, 9.922, 7.262], [10.213, 2.732, 12.385], [5.055, 7.336, 6.1], [10.081, 10.327, 9.142], [9.078, 7.492, 9.198], [6.352, 5.585, 9.78], [7.943, 1.639, 11.632], [9.57, 8.917, 9.71], [2.34, 8.554, 12.29], [1.452, 8.335, 6.359], [1.031, 9.946, 8.359], [3.176, 7.44, 9.893], [3.998, 0.992, 9.962], [5.306, 8.948, 5.877], [3.936, 6.099, 10.398], [8.335, 5.199, 15.225], [5.923, 6.235, 5.235], [10.247, 4.506, 8.544], [1.723, 9.815, 6.937], [6.281, 4.722, 5.806], [6.855, 5.044, 7.295], [4.933, 3.802, 5.878], [8.547, 2.899, 7.214], [9.44, 5.187, 6.141], [0.447, 2.175, 7.807], [0.943, 2.064, 6.238], [4.836, 10.209, 6.835], [2.229, 2.224, 15.538], [9.492, 1.901, 11.266], [6.108, 1.729, 13.175], [2.98, 9.295, 19.054], [1.319, 5.862, 23.52], [1.314, 8.304, 23.582], [10.069, 1.916, 23.159], [3.065, 5.911, 21.561], [4.815, 5.861, 23.518], [3.066, 0.664, 21.577], [3.065, 7.157, 23.15], [2.724, 2.409, 18.914], [3.678, 7.818, 12.818], [10.065, 8.636, 21.768], [7.964, 7.216, 19.573], [6.568, 1.916, 23.159], [1.95, 7.492, 19.392], [6.604, 8.858, 19.206], [5.828, 7.926, 14.911], [3.094, 5.867, 19.457], [6.563, 5.915, 21.561], [6.643, 5.642, 17.232], [1.318, 4.498, 22.043], [3.066, 3.382, 21.762], [8.317, 8.304, 23.584], [1.316, 3.06, 23.578], [8.398, 9.745, 19.985], [10.066, 7.16, 23.152], [10.07, 8.8, 18.074], [4.52, 2.172, 19.649], [10.232, 5.773, 18.586], [1.101, 6.102, 15.435], [8.679, 1.95, 19.479], [9.941, 7.362, 19.58], [4.816, 9.75, 22.06], [1.164, 9.89, 20.001], [10.069, 5.912, 21.565], [9.882, 3.719, 18.936], [8.317, 9.752, 22.062], [6.568, 3.386, 21.764], [8.318, 0.618, 23.536], [3.067, 1.913, 23.16], [1.316, 9.75, 22.06], [10.07, 3.382, 21.76], [8.32, 4.498, 22.041], [1.32, 0.616, 23.536], [4.814, 8.302, 23.58], [10.003, 0.414, 19.452], [4.818, 0.616, 23.535], [5.325, 7.161, 19.057], [4.794, 4.803, 19.969], [1.759, 4.362, 19.687], [9.556, 5.291, 13.191], [6.567, 8.64, 21.772], [8.32, 3.061, 23.574], [6.567, 0.668, 21.577], [6.566, 7.158, 23.15], [6.661, 3.44, 18.367], [5.18, 6.766, 13.515], [2.446, 3.162, 16.96], [4.816, 4.498, 22.043], [3.065, 8.636, 21.769], [8.338, 4.561, 19.993], [10.067, 0.662, 21.579], [3.507, 5.744, 17.493], [8.314, 5.863, 23.514], [8.32, 2.146, 14.701], [6.605, 5.515, 19.279], [6.868, 8.476, 17.301], [0.693, 2.068, 19.157], [4.816, 3.059, 23.576], [7.378, 3.967, 16.531], [2.622, 5.049, 15.884], [6.503, 1.892, 19.6], [3.596, 1.445, 15.238], [10.833, 7.539, 16.601], [4.772, 0.387, 16.814], [4.648, 3.125, 13.962], [3.677, 8.706, 17.298], [8.44, 4.628, 11.38], [2.765, 0.627, 18.134], [5.119, 7.184, 16.864], [4.751, 9.534, 19.98], [5.923, 3.278, 15.428], [6.407, 0.362, 18.441], [9.282, 3.522, 17.107], [9.996, 3.314, 14.444], [2.447, 3.504, 14.422], [10.111, 7.644, 12.148], [8.993, 7.56, 14.452], [7.574, 8.921, 15.357], [4.334, 5.602, 14.915]]}, "run_times": ["melt and quench of 2 cells with the learned potential PET-MAD, 64 runs (162 atoms): 2,402 to 5,779 s each on 4 vCPUs (AMD EPYC, Intel Xeon).", "r²SCAN relaxation, 122 runs (162 atoms): 155 to 1,559 s each on 16 vCPUs (AMD EPYC, Intel Xeon).", "HSE06 single point, 3 runs (162 atoms): 502 to 911 s each on 16 vCPUs (AMD EPYC, Intel Xeon)."]}